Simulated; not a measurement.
{"formula": "BaBi(CO3)2", "space_group": "C2/c", "property": "Bader charges", "method": {"name": "r²SCAN, with Bader's analysis of the density", "program": "our DFT code", "known_error": "In our tests on over 100 crystals, our DFT code's and VASP's mean charges of an element differed by 0.01 e in the median, and by about 0.3 e at most, in perchlorates, where our DFT code's match a calculation with all the electrons."}, "notes": ["A Bader charge is not an oxidation state: in a salt it's usually smaller, and in an alloy it also counts how the atoms share the space.", "Our own script averages the atoms' charges, and gives any maximum of the density on a bond between two like atoms of a non-metal or metalloid to those atoms.", "Electrons between the atoms, as in an electride, count as an atom's unless the density has a maximum there.", "The values leave out spin–orbit coupling."], "caution": "The crystal's structure or ground state is in some doubt; see the notes after the results.", "structure": {"cell": {"a": 9.725, "b": 9.336, "c": 6.893, "beta": 106.01}, "sites": [["Ba", "4e", 0, 0.0809, 0.25], ["Bi", "4e", 0, 0.5268, 0.25], ["C", "8f", 0.2326, 0.1205, 0.6646], ["O", "8f", 0.1171, 0.1882, 0.6443], ["O", "8f", 0.142, 0.3263, 0.2513], ["O", "8f", 0.23, 0.0109, 0.0997]], "relaxed_in": "r²SCAN", "starting_structure": "a calculated one from the Alexandria database"}, "values": {"mean_charges_e": {"Ba": 1.67, "Bi": 1.41, "C": 2.32, "O": -1.29}, "mean_basin_volumes_Å3": {"Ba": 22.9, "Bi": 26.0, "C": 3.2, "O": 15.6}}, "ground_state": {"method": "r²SCAN", "program": "our DFT code", "energy_above_hull_meV_per_atom": 91, "magnetic_order": "none"}, "notes_on_the_results": {"notes": ["The remaining notes are on the crystal's structure and ground state.", "The ground state's bands, in r²SCAN, touch or overlap only slightly, and that functional can close a real gap."]}, "run_times": {"this_property": ["Our DFT code, r²SCAN single point with Bader charges (20 atoms, 147 k-points): 12 s on 16 vCPUs (AMD EPYC)."]}}